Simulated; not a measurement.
{"formula": "Sc4Ge3", "space_group": "I-43d", "property": "phonon-limited electrical resistivity", "method": {"name": "An attempt at harmonic phonons and their coupling to the electrons by linear response in r²SCAN, without spin–orbit coupling, and then at the Boltzmann equation, whose result our own script scales to the converged plasma energy", "program": "dft"}, "notes": ["The DFT code relaxed the crystal again in r²SCAN, where its volume is the same. Linear response gave its harmonic phonons and their coupling to the electrons, on a mesh that stands for a supercell 14 Å wide. The electrons' smearing of 0.4 eV, with which the phonons were calculated, can hide a weak charge-density wave. For the sums over the Fermi surface, the phonons and their coupling were interpolated onto a much denser mesh."], "caution": "Some of these results are doubtful; see the notes after them.", "structure": {"cell": {"a": 8.256}, "sites": [["Sc", "16c", 0.0681, 0.0681, 0.0681], ["Ge", "12a", 0.375, 0, 0.25]], "relaxed_in": "r²SCAN", "starting_structure": "a calculated one from the Open Quantum Materials Database"}, "values": {"resistivity_300K_microohm_cm": null}, "ground_state": {"method": "r²SCAN", "program": "dft", "energy_above_hull_meV_per_atom": 0, "magnetic_order": "none"}, "notes_on_the_results": {"notes": ["No value is given. It is a semimetal or a poor metal, with a plasma energy of 0.6 eV in r²SCAN, whose few carriers depend too much on the functional and the mesh.", "The run's numbers follow all the same. They may be far off.", "By the Boltzmann equation, phonons give a perfect crystal 28.3 μΩ cm at 300 K.", "Carriers, in r²SCAN: a plasma energy of 0.60 eV, 0.12 states per eV per atom at the Fermi level, and a root mean square speed of 0.15 × 10⁶ m/s.", "Scattering: λ = 0.05, and λ_tr = 0.08 with each collision counted by how much it turns the current. Half of λ_tr comes from phonons under 23.6 meV. The lifetime, by Drude's formula, is 488 fs.", "In μΩ cm, the resistivity is 1207 λ_tr over the square of the plasma energy in eV, times 0.94 for how fully 300 K excites the phonons, and times 0.10 for the rest: the current favours the states that scatter least, and the bands change within kT of the Fermi level. With only the temperature and the phonons' excitation changed, as in Ziman's formula, it rises by 0.375% per K at 300 K, and falls to 3.59 μΩ cm at 77 K, where that formula errs high. Half of the resistivity at 77 K comes from phonons under 16.2 meV.", "The mean free path, weighted by the current, is 135 nm. A square wire 8 nm wide along an edge of the cubic cell would have 379 μΩ cm, if its walls scatter every electron diffusely. Wires in other directions may differ: in our two tests on cubic metals, they gave up to 7% more in NiAl, and about twice as much in ReO₃.", "By Drude's formula, the resistivity is scaled from the plasma energy on the Fermi surface's mesh to the converged one. The mean free path isn't scaled, and its change with the mesh isn't given. With an eighth of the points on the mesh for the Fermi surface, the resistivity comes out within 1%, and the wire's differs by 1%. The density of states on the mesh for the Fermi surface is 43% above the converged one, so λ is probably about as much too high. The figure that is given for the states at the Fermi level is the converged one, and not the mesh's. The phonons' own mesh wasn't refined.", "The remaining notes are on the crystal's structure and ground state.", "The ground state's bands, in r²SCAN, touch or overlap only slightly, and that functional can close a real gap."], "on_the_method": {"known_error": "In our tests it gave 0.35 to 1.6 times the measured resistivities of 37 compounds, and typically 0.85 times. Those runs had passed the checks that this one failed."}}, "run_times": {"this_property": ["r²SCAN single point, 2 runs (14 atoms): 6 s (32 k-points) and 12 s (7×7×7 k-mesh) on 4 vCPUs (Intel Xeon 6975P-C).", "r²SCAN relaxation (14 atoms, 6×6×6 k-mesh, 2 steps): 18 s on 4 vCPUs (Intel Xeon 6975P-C).", "r²SCAN DFPT electron–phonon coupling with its ground state, Boltzmann resistivity and Eliashberg equations (14 atoms, 4×4×4 k-mesh, 2×2×2 q-mesh, 12×12×12 fine k- and q-mesh): 59 min on 32 vCPUs (AMD EPYC).", "Together these used 32 vCPU-hours."]}}